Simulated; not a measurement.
{"formula": "C18H14N8", "space_group": "P2_1/c", "property": "orbital make-up of the electronic states", "method": {"name": "r²SCAN+rVV10, with Löwdin's projections of the states", "program": "our DFT code", "known_error": "In our tests on 61 crystals, our DFT code and VASP agreed within 0.05 eV on a centre and 1 point on a share nine times in ten, but another choice of orbitals often changes a share by 10 to 60% of itself, and typically moves a centre by 0.1 eV, or by 0.3 for an early metal's d and 0.7 for a metal's p."}, "notes": ["Our DFT code projects the states on free atoms' orbitals, made orthogonal by Löwdin's method, and our own script averages over energy, so counts and shares are approximate.", "A shell's centre is the mean energy of the middle 80% of its filled states, over all its element's atoms, and its marks are the means around their 10% and 90% points. Its count includes its share of the bonds, so a formally empty shell has one too.", "Energies are from the valence-band top, and states are counted down to −12 eV. A shell may have gaps between its marks, so its centre is a mean and needn't be a level. Weight in a distant band can pull a mark far out, and the centre too.", "The shares of the highest filled and the lowest empty state are means over any states that are degenerate with them. Those within 0.3 eV can differ, since a flatter band nearby can outweigh that state.", "The rest of the states lies in shells that aren't named, such as most elements' outer s, or in no orbital, as between the atoms."], "caution": "Some of these results are doubtful; see the notes after them.", "structure": {"cell": {"a": 7.433, "b": 8.201, "c": 12.856, "beta": 99.66}, "sites": [["C", "4e", 0.0243, 0.0998, 0.414], ["C", "4e", 0.0495, 0.6683, 0.0042], ["C", "4e", 0.0743, 0.5644, 0.9146], ["C", "4e", 0.2871, 0.2001, 0.1676], ["C", "4e", 0.3054, 0.0463, 0.7539], ["C", "4e", 0.342, 0.1379, 0.6683], ["C", "4e", 0.4245, 0.0687, 0.5842], ["C", "4e", 0.4572, 0.1651, 0.4985], ["C", "4e", 0.4692, 0.5982, 0.0832], ["H", "4e", 0.0451, 0.1752, 0.3477], ["H", "4e", 0.1032, 0.6053, 0.5698], ["H", "4e", 0.1595, 0.625, 0.4471], ["H", "4e", 0.1757, 0.5561, 0.7766], ["H", "4e", 0.191, 0.7456, 0.8365], ["H", "4e", 0.4246, 0.2058, 0.9967], ["H", "4e", 0.4437, 0.6761, 0.1475], ["N", "4e", 0.0974, 0.6747, 0.504], ["N", "4e", 0.147, 0.6283, 0.8363], ["N", "4e", 0.2373, 0.0652, 0.1674], ["N", "4e", 0.2714, 0.5285, 0.3252]], "relaxed_in": "r²SCAN+rVV10", "starting_structure": "a measured one from the Crystallography Open Database"}, "values": {"filled_shells": {"C 2p": {"electrons_per_atom": 2.5, "centre_eV": -6.01, "lower_mark_eV": -10.2, "upper_mark_eV": -2.2}, "H 1s": {"electrons_per_atom": 0.5, "centre_eV": -7.79, "lower_mark_eV": -10.4, "upper_mark_eV": -4.7}, "N 2p": {"electrons_per_atom": 3.7, "centre_eV": -5.65, "lower_mark_eV": -9.7, "upper_mark_eV": -2.3}}, "shares_within_0.3_eV_of_the_valence_band_top_percent": {"C 2p": 64, "N 2p": 34, "the rest": 2}, "shares_within_0.3_eV_of_the_conduction_band_bottom_percent": {"C 2p": 53, "N 2p": 44, "the rest": 3}, "shares_of_the_highest_filled_state_percent": {"C 2p": 69, "N 2p": 30, "the rest": 1}, "shares_of_the_lowest_empty_state_percent": {"C 2p": 50, "N 2p": 47, "the rest": 3}}, "ground_state": {"method": "r²SCAN+rVV10", "program": "our DFT code", "energy_above_hull_meV_per_atom": 234, "magnetic_order": "none"}, "notes_on_the_results": {"notes": ["What a shell has below the lowest energy that is counted, as in the 2s bands of N, O and F, is left out, so its count can be short. That limit may run through a band here, so the marks and centres of C 2p and H 1s may depend on it.", "The remaining notes are on the crystal's structure and ground state.", "In r²SCAN+rVV10, a gap as narrow as this crystal's is often half the real one, or less."]}, "run_times": {"this_property": ["Our DFT code, r²SCAN+rVV10 single point with density of states (80 atoms, 48 k-points, 280-point k-mesh for the density of states): 5.9 min on 16 vCPUs (Intel Xeon)."]}}